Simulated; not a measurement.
{"formula": "KRhPu2S4", "space_group": "Cmcm", "property": "Bader charges", "method": {"name": "r²SCAN, with Bader's analysis of the density", "program": "our DFT code", "known_error": "In our tests on over 100 crystals, our DFT code's and VASP's mean charges of an element differed by 0.01 e in the median, and by about 0.3 e at most, in perchlorates, where our DFT code's match a calculation with all the electrons."}, "notes": ["Sites are numbered by element in the order of the structure's list, and are given only where an element's atoms differ by 0.05 e or more.", "A Bader charge is not an oxidation state: in a salt it's usually smaller, and in an alloy it also counts how the atoms share the space.", "Our own script averages the atoms' charges, and gives any maximum of the density on a bond between two like atoms of a non-metal or metalloid to those atoms.", "Electrons between the atoms, as in an electride, count as an atom's unless the density has a maximum there.", "The values leave out spin–orbit coupling.", "The remaining notes are on the crystal's structure and ground state.", "A partly filled 5f shell has several states in r²SCAN, and a calculation can end in one that is up to 0.1 eV per atom above the lowest, with another gap and another ranking of the magnetic orders. In our tests, r²SCAN's volumes for metals with moments on plutonium ran from 6% too small to 10% too large.", "The ground state's moments on plutonium are the spins alone, without the orbital moments that spin–orbit coupling brings. The real moments on plutonium, and their order, may be quite different, and in many such metals they vanish.", "DFT can miss strong correlation in the 5f bands of plutonium, so the real states at the Fermi level may be quite different.", "r²SCAN can give a metal moments that are too large, or that the real one lacks, and can choose the wrong order."], "values": {"mean_charges_e": {"K": 0.83, "Rh": 0.07, "Pu": 1.77, "S": -1.11}, "charges_of_unlike_sites_e": {"S1": -1.29, "S2": -0.88, "S3": -1.13}, "mean_basin_volumes_Å3": {"K": 20.3, "Rh": 19.0, "Pu": 19.9, "S": 27.2}}, "structure": {"cell": {"a": 3.886, "b": 14.05, "c": 13.766}, "sites": [["K", "4c", 0, 0.1081, 0.25], ["Rh", "4c", 0, 0.8411, 0.25], ["Pu", "8f", 0, 0.3663, 0.062], ["S", "4a", 0, 0, 0], ["S", "4c", 0, 0.4313, 0.25], ["S", "8f", 0, 0.2652, 0.6111]], "relaxed_in": "r²SCAN", "starting_structure": "a calculated one from the Alexandria database"}, "ground_state": {"method": "r²SCAN", "program": "our DFT code", "energy_above_hull_meV_per_atom": 78, "magnetic_order": "antiferromagnetic"}, "run_times": {"this_property": ["Our DFT code, r²SCAN single point with Bader charges (32 atoms, 162 k-points, spin-polarised): 4.6 min on 16 vCPUs (Intel Xeon)."]}}